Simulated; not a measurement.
{"formula": "Cr2NiB2", "space_group": "Immm", "property": "vacancy", "of": {"defect": "Cr vacancy", "charge": 0}, "method": {"name": "r²SCAN supercell, relaxed in a fixed cell", "program": "dft", "known_error": "In 25 pure metals the vacancy's energy was 0.3 eV from the measured one on average and up to 1.1 eV off, and five vacancies other than O's in compounds with a gap were 0.2 to 1.1 eV too low; no alloy or metallic compound was checked, and of magnetic compounds only two oxides, whose O vacancies were 0.3 and 0.9 eV too high."}, "notes": ["It is in an antiferromagnetic supercell of 95 atoms that repeats every 10.0 Å.", "This functional tends to spread holes that may really be localised, with a distortion and a deep level, and no starting structure was made to localise a single one.", "Only the neutral defect was calculated, though in a crystal with a gap a charged one may cost less.", "The remaining notes are on the crystal's structure and ground state.", "r²SCAN puts the magnetic metals Cr, Fe and Co too low in energy beside many of their compounds, so one that has been made can seem unstable, most of all where that element is among its competing phases.", "r²SCAN can choose the wrong magnetic order, or give one to a crystal that really has none."], "caution": "Some of these results are doubtful; see the notes after them.", "values": {"formation_energy_with_its_atom_put_in_its_element_eV": 3.01, "the_same_with_no_atom_moved_eV": 3.31, "element_as": "antiferromagnetic bcc Cr (space group Im-3m)", "change_of_net_moment_muB": 2.1}, "structure": {"cell": {"a": 2.968, "b": 4.452, "c": 6.874}, "sites": [["Cr", "4i", 0, 0, 0.2989], ["Ni", "2b", 0, 0.5, 0.5], ["B", "4g", 0, 0.3065, 0]], "relaxed_in": "r²SCAN", "starting_structure": "a guess, made by putting other elements into another crystal's structure, and relaxing or resizing it with learned potentials"}, "ground_state": {"method": "r²SCAN", "program": "dft", "energy_above_hull_meV_per_atom": 7, "magnetic_order": "antiferromagnetic"}, "notes_on_the_results": {"notes": ["Relaxing moves the nearest atoms: 6 B by between 0.12 Å inwards and 0.08 Å outwards; 4 Ni by up to 0.11 Å inwards.", "The crystal's gap in r²SCAN is 0.29 eV, and the vacancy leaves 2.0 holes in the valence band or near it.", "A learned potential (PET-OMat) gave DFT its first guess, and found no other low minimum by pushing the atoms around this vacancy.", "The crystal lies above a mixture that has elemental Cr, so Cr's chemical potential in it may be above the element's, which would raise the energy by as much.", "The remaining notes are on the crystal's structure and ground state.", "Calculated moments can open a gap as narrow as this crystal's in one that is really a metal, as r²SCAN's do in TaSe₂, though a real gap may also be wider."]}, "run_times": {"this_property": ["The learned potential PET-OMat, relaxations of a supercell with a vacancy (94 atoms, 1 defect position): 35 s on 16 vCPUs (AMD EPYC).", "r²SCAN relaxation in a fixed cell, 2 runs (12 k-points, spin-polarised): 2.5 min (95 atoms, 4 steps) and 2.8 min (94 atoms, 5 steps) on 16 vCPUs (Intel Xeon).", "r²SCAN single point, 4 runs (spin-polarised): from 17 s (5 atoms, 912 k-points) to 9.3 min (94 atoms, 48 k-points) on 16 vCPUs, summing to 12 min.", "r²SCAN single point (5 atoms, 228 k-points, spin-polarised): 19 s on 4 vCPUs (Intel Xeon).", "Together these used 4.8 vCPU-hours.", "Its runs, timed or not, include those on the perfect crystal, but not any shared ones behind its element's energy."]}}